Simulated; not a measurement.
{"formula": "BaCuO2", "space_group": "P3_121", "property": "magnetocrystalline anisotropy and orbital moments", "method": {"name": "r²SCAN with spin–orbit coupling, by second variation with a local stand-in for r²SCAN's exchange–correlation kernel in the spins' response", "program": "dft", "known_error": "On insulators with first-row d³ or high-spin d⁵ ions in our tests, it missed the measured anisotropy by up to 0.35 meV per magnetic atom."}, "notes": ["These values belong to the calculated collinear order, which may well not be the real one, and another order would have others.", "The finest k-mesh has 1,944 points, with 115 empty bands and a smearing of 0.1 eV.", "The remaining notes are on the crystal's structure and ground state.", "A non-collinear magnetic order, of which none was calculated, may be lower.", "In our tests on ten oxides and oxychlorides of divalent Cu, the gap in r²SCAN with a U missed measured ones by 0.4 eV on average, and was from 1.0 too narrow to 0.4 too wide.", "r²SCAN+U can choose the wrong magnetic order, or give one to a crystal that really has none."], "caution": "Some of these results are doubtful; see the notes after them.", "structure": {"cell": {"a": 5.759, "c": 6.892}, "sites": [["Ba", "3a", 0.3488, 0, "1/3"], ["Cu", "3b", 0.3953, 0, "5/6"], ["O", "6c", 0.1397, 0.6904, 0.9604]], "relaxed_in": "r²SCAN+U (U = 3 eV on Cu)", "starting_structure": "a calculated one from the Alexandria database"}, "values": {"anisotropy_constant_MJ_per_m3": null}, "ground_state": {"method": "r²SCAN+U", "program": "dft", "energy_above_hull_meV_per_atom": 86, "magnetic_order": "ferromagnetic", "kind_of_order_is_decided_in_this_method": false}, "notes_on_the_results": {"notes": ["None of the figures below is given as a value, since r²SCAN loses the gap that the crystal has in its ground state.", "Spin–orbit coupling is added to the collinear state by second variation. In r²SCAN the spin moments within atomic spheres are Cu 0.56, O 0.19 μB. This calculation leaves out the U, so its moments and gap differ from the ground state's. The net spin moment gives μ₀M = 0.18 T.", "The spins come out lying in the plane at right angles to c. Along c they cost 0.151 meV per magnetic atom more, so K = −0.367 MJ/m³, to within about 0.013 from the k-points and their smearing.", "Orbital moments within atomic spheres, in second variation, with the spins along c and then along a, and positive where parallel to the atom's spin: Cu 0.050 and 0.053; O −0.003 and −0.002 μB.", "The remaining notes are on the crystal's structure and ground state.", "The crystal lies 86 meV per atom above another structure of this formula, one from the Materials Project in space group Cmcm.", "The magnetic order is undecided, since the lowest states are too close to rank with confidence.", "The gap depends on the order: in r²SCAN+U and on the same k-points, another state, with opposed spins and no net moment, has a gap that is 0.35 eV wider."]}, "run_times": {"this_property": ["r²SCAN single point with force-theorem magnetic anisotropy (12 atoms, 100 k-points, spin-polarised): 99 s on 4 vCPUs (AMD EPYC).", "r²SCAN single point with force-theorem magnetic anisotropy, 2 runs (12 atoms, 243 k-points, spin-polarised): 58 s and 3.2 min (1,944-point k-mesh for the non-self-consistent bands) on 16 vCPUs (AMD EPYC).", "pymatgen, Ewald sums of magnetic dipoles: 1 s on 4 vCPUs (AMD EPYC).", "Together these used 73 vCPU-minutes."]}}